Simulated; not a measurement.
{"formula": "Ca2Ni3GaGe4", "space_group": "P-4m2", "property": "orbital make-up of the electronic states", "method": {"name": "r²SCAN, with Löwdin's projections of the states", "program": "our DFT code", "known_error": "In our tests on 61 crystals, our DFT code and VASP agreed within 0.05 eV on a centre and 1 point on a share nine times in ten, but another choice of orbitals often changes a share by 10 to 60% of itself, and typically moves a centre by 0.1 eV, or by 0.3 for an early metal's d and 0.7 for a metal's p."}, "notes": ["Our DFT code projects the states on free atoms' orbitals, made orthogonal by Löwdin's method, and our own script averages over energy, so counts and shares are approximate.", "A shell's centre is the mean energy of the middle 80% of its filled states, over all its element's atoms, and its marks are the means around their 10% and 90% points. Its count includes its share of the bonds, so a formally empty shell has one too.", "Energies are from the Fermi level, and states are counted down to −12 eV, or −17 for Ga 4s, Ga 4p, Ge 4s and Ge 4p. A shell may have gaps between its marks, so its centre is a mean and needn't be a level. Weight in a distant band can pull a mark far out, and the centre too.", "Densities of states are of both spins, and are converged to about 5%, except beside narrow peaks and in dips. Those at the Fermi level are averaged over about 0.1 eV, so beside a steep edge they take in its tail.", "The rest of the states lies in shells that aren't named, such as most elements' outer s, or in no orbital, as between the atoms. Most metals' empty p shells aren't projected on, so their neighbours' counts and shares take in part of that weight.", "The empty d shell of Ca is projected on for the shares, and not for the counts.", "The d shell of Ca is wide enough to take in part of the neighbours' states, so its weight at the Fermi level can be too high."], "values": {"filled_shells": {"Ni 3d": {"electrons_per_atom": 8.9, "centre_eV": -1.99, "lower_mark_eV": -3.4, "upper_mark_eV": -0.9}, "Ga 4s": {"electrons_per_atom": 1.1, "centre_eV": -7.56, "lower_mark_eV": -11.0, "upper_mark_eV": -2.9}, "Ga 4p": {"electrons_per_atom": 2.4, "centre_eV": -4.49, "lower_mark_eV": -9.5, "upper_mark_eV": -1.0}, "Ge 4s": {"electrons_per_atom": 1.5, "centre_eV": -8.93, "lower_mark_eV": -11.3, "upper_mark_eV": -3.9}, "Ge 4p": {"electrons_per_atom": 3.2, "centre_eV": -3.35, "lower_mark_eV": -6.9, "upper_mark_eV": -0.7}}, "states_at_the_fermi_level_per_eV_per_atom": 0.4, "mean_states_per_eV_per_atom_in_ranges_from_the_fermi_level": {"−1.5 to 0 eV": 0.78, "−0.3 to 0 eV": 0.44, "0 to 0.3 eV": 0.37, "0 to 1.5 eV": 0.32}, "shares_at_the_fermi_level_percent": {"Ni 3d": 37, "Ge 4p": 34, "Ca 3d": 13, "Ge 4s": 4, "Ga 4p": 4, "Ga 4s": 1, "the rest": 7}, "states_at_the_fermi_level_per_eV_per_atom_of_its_element": {"Ca 3d": 0.26, "Ni 3d": 0.49, "Ga 4s": 0.025, "Ga 4p": 0.14, "Ge 4s": 0.037, "Ge 4p": 0.34}}, "structure": {"cell": {"a": 4.068, "c": 10.109}, "sites": [["Ca", "2g", 0, 0.5, 0.2574], ["Ni", "1a", 0, 0, 0], ["Ni", "2g", 0, 0.5, 0.6212], ["Ga", "1b", 0.5, 0.5, 0], ["Ge", "1c", 0.5, 0.5, 0.5], ["Ge", "1d", 0, 0, 0.5], ["Ge", "2g", 0, 0.5, 0.8532]], "relaxed_in": "r²SCAN", "starting_structure": "a calculated one from the Alexandria database"}, "ground_state": {"method": "r²SCAN", "program": "our DFT code", "energy_above_hull_meV_per_atom": 36, "magnetic_order": "none"}, "notes_on_the_results": {"notes": ["Within 1.5 eV of the Fermi level the density of states, per eV and atom and averaged over about 0.1 eV, is highest (1.23) at −1.35 eV. Within 1.5 eV of the Fermi level it is lowest (0.22) at the upper end of that range."]}, "run_times": {"this_property": ["Our DFT code, r²SCAN single point with density of states, 2 runs (10 atoms, 324 k-points, 1,792-point k-mesh for the density of states): 28 to 32 s each on 16 vCPUs (AMD EPYC).", "Of these, the runs added for the analysis of the shells (methods run: r²SCAN) used 8.5 vCPU-minutes.", "Of these, the runs added for the analysis of the Fermi level (methods run: r²SCAN) used 7.5 vCPU-minutes.", "A calculation may also rest on runs that weren't added for it."]}}